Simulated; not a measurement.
{"formula": "TlHfS2Cl", "space_group": "P2_1/m", "property": "relaxed structure and formation energy", "method": {"name": "r²SCAN+rVV10", "program": "our DFT code"}, "notes": ["A learned potential took the relaxation's first steps, and DFT finished it. No distortion of lower symmetry was looked for, except any that an order of spins or orbitals brings, so the crystal may be unstable against one.", "The values with spin–orbit coupling rest on a further run, with no atom moved. All the others leave it out. In our tests on six compounds, our DFT code and VASP differed by 0.01 eV per atom on average in the coupling's effect on the formation energy.", "The hull is built from a list of measured and predicted phases of these elements, in the same method. Most of those were relaxed by a learned potential and then loosely by DFT, which in a few left the potential's cell as it was.", "In our tests the cohesive energies of 22 transition metals missed by 0.4 eV per atom on average, and a compound carries its elements' errors in proportion.", "Without spin–orbit coupling, which lowers free atoms of Tl, Pb, Bi and Po, the cohesive energy is too high.", "A label such as S1 counts that element's sites, in the structure's order.", "Our list of phases has no other structure of this formula, so none was compared.", "The gap in r²SCAN+rVV10 is typically 20 to 30% too narrow, by our tests."], "values": {"formation_energy_eV_per_atom": -1.562, "energy_above_hull_meV_per_atom": 7, "cohesive_energy_eV_per_atom": 4.86, "band_gap_eV": 1.65, "gap_is_direct": false, "least_direct_gap_eV": 1.66, "density_g_per_cm3": 6.23, "volume_Å3_per_atom": 25.73, "magnetic_order": "none", "formation_energy_with_spin_orbit_eV_per_atom": -1.526, "band_gap_with_spin_orbit_eV": 1.64, "least_direct_gap_with_spin_orbit_eV": 1.65, "dimensions_of_bonding": 3, "is_polar": false, "nearest_neighbours_Å": {"Hf–Cl": 2.43, "Hf–S": 2.5, "Tl–S": 3.18}, "neighbours": {"Tl": "5 S (1 at 3.18, 2 at 3.20 and 2 at 3.27 Å), 2 Cl at 3.21 Å and 2 Tl at 3.68 Å", "Hf": "1 Cl at 2.43 Å and 5 S (2 at 2.50, 1 at 2.58 and 2 at 2.59 Å) [HfClS₅ octahedron, angles 85 to 95°]", "S1": "2 Hf at 2.50 Å (95° apart) and 3 Tl (1 at 3.18 and 2 at 3.20 Å)", "S2": "3 Hf (1 at 2.58 and 2 at 2.59 Å) and 2 Tl at 3.27 Å", "Cl": "1 Hf at 2.43 Å and 2 Tl at 3.21 Å"}, "shortest_distances_of_other_pairs_Å": {"Hf–Hf": 3.68}, "lowest_mixture_of_other_formulas": [{"formula": "HfS2", "space_group": "P-3m1", "share_of_atoms": 0.6, "formation_energy_eV_per_atom": -1.806, "structure_is_from": "the Materials Project"}, {"formula": "TlCl", "space_group": "Pm-3m", "share_of_atoms": 0.4, "formation_energy_eV_per_atom": -1.214, "structure_is_from": "the Materials Project"}], "energy_above_that_mixture_meV_per_atom": 7}, "structure": {"cell": {"a": 8.332, "b": 3.678, "c": 8.804, "beta": 107.52}, "sites": [["Tl", "2e", 0.1956, 0.25, 0.2634], ["Hf", "2e", 0.683, 0.25, 0.1444], ["S", "2e", 0.127, 0.25, 0.8879], ["S", "2e", 0.5315, 0.25, 0.8425], ["Cl", "2e", 0.7894, 0.25, 0.4337]], "relaxed_in": "r²SCAN+rVV10", "before_relaxation": {"source": "a calculated one from the Alexandria database", "space_group": "P2_1/m", "cell": {"a": 8.526, "b": 3.714, "c": 8.899, "beta": 104.45}, "sites": [["Tl", "2e", 0.1791, 0.25, 0.2504], ["Hf", "2e", 0.669, 0.25, 0.1462], ["S", "2e", 0.1416, 0.25, 0.8818], ["S", "2e", 0.5445, 0.25, 0.8496], ["Cl", "2e", 0.745, 0.25, 0.4287]]}}, "notes_on_the_results": {"notes": ["Through its 5 S and 2 Cl, Tl shares faces with 2 Tl, edges with 2 Tl and 4 Hf, and corners with 6 Hf. Through its 5 S and 1 Cl, Hf shares edges with 4 Tl and 4 Hf, and corners with 6 Tl.", "The formation energy is relative to hcp Tl, hcp Hf, orthorhombic S₈ and Cl₂ molecules.", "No moments survive from a start with parallel spins.", "The band gap is indirect, from a point near k = (0.44, 0, −0.13) to the zone-boundary point k = (0.5, 0, −0.5). At their nearest, the two edges' k-points lie 0.27 Å⁻¹ apart. The least direct gap lies at a point near k = (0.46, 0, −0.2). Here k is in the reciprocal axes of the conventional cell."], "on_the_method": {"known_error": "On compounds with a large volume per atom in our tests, it missed measured formation enthalpies by 0.06 eV per atom and volumes by 1.7% on average. Its competing phases and elements may have used any of our builds. Put on one zero, their energies agreed within 0.13 meV per atom in nine of ten, but about one magnetic run in fifty ended in another state."}}, "run_times": {"relaxation_and_ground_state": ["The learned potential PET-MAD, first guess at the structure, which DFT may not use (10 atoms): 8 s on 4 vCPUs (AMD EPYC).", "Our DFT code, r²SCAN+rVV10 single point, 2 runs (10 atoms): 11 s (24 k-points) and 27 s (36 k-points, spin-polarised) on 4 vCPUs (Intel Xeon).", "Our DFT code, r²SCAN+rVV10 relaxation, 2 runs (10 atoms): 10 s (36 k-points, 10 steps) and 11 s (150 k-points, 3 steps) on 16 vCPUs (Intel Xeon).", "Our DFT code, r²SCAN+rVV10 single point with band energies (10 atoms, 36 k-points, bands at 103 k-points): 5 s on 16 vCPUs (AMD EPYC).", "Our DFT code, r²SCAN+rVV10 single point with band energies, 2 runs (10 atoms, 36 k-points): 14 s (bands at 40 k-points) and 17 s (bands at 23 k-points) on 4 vCPUs (Intel Xeon).", "Our DFT code, r²SCAN+rVV10+SOC single point with band energies (10 atoms, 24 k-points, bands at 14 k-points): 9 s on 16 vCPUs (Intel Xeon).", "Together these used 14 vCPU-minutes."]}}